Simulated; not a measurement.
{"formula": "C9H14O5", "space_group": "P2_1", "property": "refractive index and optical absorption", "method": {"name": "r²SCAN+rVV10 by independent particles, moved to HSE06's gap, without excitons, local fields, phonons or spin–orbit coupling", "program": "dft", "known_error": "In our tests on three crystals of molecules or rare-gas atoms the refractive index was 6 to 9% too high, partly because their relaxed cells are denser than the measured ones."}, "notes": ["The onsets rest on HSE06's gap, which is too narrow in such crystals, and leave out excitons, which lower a real edge and so take back much of that error, or reverse it. In our two tests, that gap lay 0.3 and 0.4 eV above the measured edge of absorption.", "Coordinates of k are in the reciprocal axes of the conventional cell.", "The remaining notes are on the crystal's structure and ground state.", "In a crystal of molecules, the gap in r²SCAN+rVV10 was typically 35 to 45% narrower than by G₀W₀ in our tests."], "values": {"refractive_index_at_long_wavelengths": 1.56, "electronic_permittivity": 2.43, "refractive_index_at_589_nm": 1.57, "refractive_index_at_589_nm_by_polarisation": {"along b": 1.56, "perpendicular to the ab plane": 1.56, "along a": 1.59}, "birefringence_at_long_wavelengths": 0.038, "birefringence_at_589_nm": 0.04, "abbe_number": 71, "onset_of_direct_absorption_at_1_per_μm_eV": 5.89, "onset_above_band_gap_eV": 0.03, "onset_of_direct_absorption_at_10_per_μm_eV": 7.49, "direct_absorption_at_589_nm_per_μm": 0, "efficiency_of_an_ideal_solar_cell_0.5_μm_thick_by_direct_absorption_percent": 0.0}, "structure": {"cell": {"a": 7.537, "b": 6.154, "c": 10.347, "beta": 102}, "sites": [["C", "2a", 0.0342, 0, 0.1296], ["C", "2a", 0.0904, 0.1963, 0.2157], ["C", "2a", 0.2221, 0.4593, 0.4689], ["C", "2a", 0.2392, 0.2219, 0.4338], ["C", "2a", 0.2833, 0.0751, 0.5526], ["C", "2a", 0.2919, 0.2577, 0.2263], ["C", "2a", 0.3443, 0.8895, 0.1457], ["C", "2a", 0.3828, 0.1315, 0.1311], ["C", "2a", 0.4154, 0.6762, 0.8431], ["H", "2a", 0.0006, 0.0447, 0.0255], ["H", "2a", 0.0003, 0.3321, 0.1772], ["H", "2a", 0.081, 0.4195, 0.8434], ["H", "2a", 0.119, 0.4789, 0.5279], ["H", "2a", 0.1844, 0.5598, 0.3803], ["H", "2a", 0.1765, 0.0861, 0.6091], ["H", "2a", 0.295, 0.9076, 0.5214], ["H", "2a", 0.3092, 0.431, 0.209], ["H", "2a", 0.3519, 0.5171, 0.5258], ["H", "2a", 0.3544, 0.5917, 0.9157], ["H", "2a", 0.3496, 0.6222, 0.7445], ["H", "2a", 0.3826, 0.2085, 0.9458], ["H", "2a", 0.4107, 0.1249, 0.6163], ["H", "2a", 0.394, 0.8508, 0.8504], ["O", "2a", 0.0772, 0.1461, 0.3476], ["O", "2a", 0.1743, 0.8333, 0.1474], ["O", "2a", 0.2927, 0.1931, 0.001], ["O", "2a", 0.3747, 0.1953, 0.3569], ["O", "2a", 0.4577, 0.7465, 0.1542]], "relaxed_in": "r²SCAN+rVV10", "starting_structure": "a measured one from the Crystallography Open Database"}, "ground_state": {"method": "r²SCAN+rVV10", "program": "dft", "energy_above_hull_meV_per_atom": 191, "magnetic_order": "none"}, "notes_on_the_results": {"notes": ["Every transition is moved up by 1.33 eV, which makes the least direct gap 5.89 eV, as in HSE06. The band gap in HSE06 is 5.86 eV, and without phonons nothing is absorbed between the two.", "The transition across r²SCAN+rVV10's least direct gap, at a point near k = (0.06, 0.41, 0.38), is weak: its Kane energy 2|p|²/m is 0.04 eV, as a mean over polarisations. No transition at that point up to 3.0 eV higher has a mean Kane energy of 1 eV.", "Some polarisation reaches 1 per μm at 5.89 eV, and at 6.19 eV all of them do, a spread of 0.31 eV. The first polarisation lies at 24° from c and the last along b, 90° apart.", "Up to 13 eV, the mean ε₂, smoothed by 0.1 eV, has peaks of 1.4 at 7.7 eV and 0.56 at 8.7 eV.", "The remaining notes are on the crystal's structure and ground state.", "Its volume ends 5% smaller than in the measured structure from which it began. The calculation leaves out thermal and zero-point expansion."]}, "run_times": {"this_property": ["HSE06 single point with band energies (56 atoms, 12 k-points, bands at 9 k-points): 50 s on 16 vCPUs (Intel Xeon).", "r²SCAN+rVV10 single point with independent-particle optics (56 atoms, 36 k-points, 18-point k-mesh for the optics, 203 bands, k·p interpolation between the k-points): 40 s on 16 vCPUs (Intel Xeon).", "r²SCAN+rVV10 single point with independent-particle optics (56 atoms, 36 k-points, 1 k-point for the optics, 86 empty bands): 22 s on 16 vCPUs (AMD EPYC).", "Together these used 30 vCPU-minutes."]}}